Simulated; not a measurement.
{"material": "amorphous Zn₅₄Ge₃₀Mg₉Ga₇ oxide", "nominal_atomic_percent": {"Ga": 3.0, "Ge": 12.85, "Mg": 3.85, "O": 57.17, "Zn": 23.13}, "how_its_cells_were_made": "The learned potential PET-MAD-S 1.6 cooled 6 melts of about 99 atoms (starting temperature 3000 to 3700 K) at 67 to 82 K/ps, with its pressure corrected to DFT's, to 45% of their starting temperature, and then to 300 K in a few ps. VASP, in r²SCAN+rVV10 without spin, then relaxed each glass's atoms and volume at 0 K. Springs kept the hot anions from pairing. So fast a quench leaves more disorder than a real glass has, and the composition may really crystallise or unmix.", "cell": "Number 2 of 6. One cell's values scatter about the glass's.", "atoms_in_the_cell": {"Ga": 4, "Ge": 12, "Mg": 4, "O": 57, "Zn": 23}, "structure": {"method": "A learned potential's quench, last relaxed in r²SCAN+rVV10 by our DFT code.", "cubic_cell_side_angstrom": 10.651, "positions_angstrom": {"Ga": [[2.19, 2.76, 6.58], [0.2, 8.1, 8.24], [9.28, 6.64, 5.65], [0.35, 8.31, 0.73]], "Ge": [[9.54, 1.18, 4.5], [1.55, 6.09, 6.27], [2.73, 0.45, 4.29], [7.65, 8.42, 4.08], [7.6, 1.91, 7.1], [7.95, 4.16, 9.12], [10.13, 4.17, 3.48], [8.79, 10.53, 2.0], [4.01, 2.52, 2.82], [3.71, 0.63, 9.62], [5.55, 9.12, 9.33], [1.92, 6.39, 2.88]], "Mg": [[9.03, 2.75, 0.82], [8.32, 9.65, 6.91], [3.19, 8.44, 7.49], [2.46, 6.04, 9.67]], "O": [[7.06, 9.66, 5.19], [0.68, 2.22, 7.62], [6.22, 1.61, 6.03], [9.61, 9.57, 0.64], [6.58, 7.12, 3.72], [1.35, 9.27, 7.52], [6.92, 8.76, 10.38], [0.7, 7.29, 9.83], [7.76, 7.37, 6.42], [6.32, 9.62, 7.83], [2.14, 9.48, 4.14], [2.49, 6.56, 7.64], [1.35, 4.34, 6.16], [8.89, 4.09, 2.28], [9.86, 10.55, 5.69], [3.8, 2.97, 4.47], [5.98, 6.24, 1.06], [1.49, 6.81, 4.68], [3.74, 10.41, 8.06], [4.09, 4.95, 9.8], [8.78, 2.35, 5.85], [8.1, 1.04, 3.43], [7.67, 9.22, 2.48], [1.89, 1.2, 5.61], [5.58, 1.81, 2.5], [4.49, 9.95, 10.53], [1.0, 4.8, 2.71], [10.29, 0.01, 3.02], [9.15, 8.75, 8.52], [7.18, 5.83, 8.98], [2.72, 1.23, 2.7], [3.62, 5.99, 3.34], [4.4, 0.13, 4.8], [5.08, 1.74, 9.78], [9.51, 3.6, 9.74], [1.34, 4.48, 10.11], [9.33, 7.98, 4.38], [2.67, 6.66, 1.1], [9.6, 5.01, 4.91], [5.67, 5.08, 5.93], [6.82, 3.12, 8.14], [1.71, 9.55, 0.71], [0.29, 2.24, 0.93], [4.65, 8.9, 2.43], [8.79, 4.69, 7.52], [4.29, 7.9, 5.84], [4.55, 7.73, 8.95], [9.03, 6.45, 0.47], [7.2, 3.68, 0.13], [0.62, 7.57, 2.42], [8.07, 0.95, 0.72], [3.57, 3.61, 1.56], [10.6, 2.56, 4.04], [8.35, 0.69, 8.08], [2.27, 1.4, 10.08], [3.87, 2.65, 7.27], [10.63, 6.76, 6.9]], "Zn": [[4.66, 0.68, 6.72], [0.33, 8.92, 3.87], [1.67, 3.61, 1.18], [3.29, 8.68, 1.18], [6.26, 0.71, 4.11], [7.12, 5.57, 6.95], [1.28, 0.66, 1.16], [0.67, 0.3, 6.98], [7.66, 5.32, 1.33], [6.18, 8.06, 1.68], [10.4, 5.41, 10.39], [8.24, 7.42, 9.68], [6.0, 8.34, 6.41], [5.48, 6.19, 9.76], [4.25, 5.45, 1.45], [4.98, 6.27, 4.66], [5.11, 3.34, 5.81], [8.47, 10.28, 9.78], [6.26, 2.0, 0.67], [0.73, 2.67, 9.51], [10.1, 3.65, 6.62], [4.01, 8.7, 4.15], [4.58, 3.4, 8.95]]}}, "density": {"method": "The volume that VASP's r²SCAN+rVV10 gave after the learned potential's quench.", "known_error": "It was 4% from the measured density (root mean square) in 45 oxide glasses and dense films.", "g_per_cm3": 5.03}, "thermal_conductivity": {"method": "Calculated by the harmonic theory of Allen and Feldman, in r²SCAN+rVV10 without spin, by our plane-wave PAW DFT code. That relaxed the cell's atoms again at its volume, to 0.003 eV/Å, and found its force constants by perturbation theory, at 500 eV and Γ. They were interpolated to 4×4×4 wavevectors, with the long-ranged forces of the Born charges. A mode's diffusivity sums its couplings to the others by the heat flux, and we gave that sum's delta function a Gaussian's standard deviation of 1 meV, which is four spacings of the lower half of the modes. The modes have Bose–Einstein statistics, and the structure is frozen at every temperature. Anharmonicity, the long free paths of sound waves, any electrons' heat and a film's interfaces are left out.", "known_error": "It usually reads low, and it failed its check on films. For about 55 bulk oxide glasses at room temperature, it gave a median 0.8 of the measured value, and 0.65 to 1.1 for eight in ten. About a quarter of those were measured as diffusivities, which we multiplied by our own heat capacities. For 19 oxide and nitride films the median was 0.8 too, but that range was 0.5 to 1.6, and it predicted the changes between one laboratory's films no better than assuming none. In–Zn and In–Ga–Zn oxides read 0.45 to 0.75, and no oxide of Hf or Zr could be checked. Other temperatures are nearly unchecked, and the cold values can be much lower still, as Si₃N₄'s was at 100 K.", "at_300_k_w_per_m_k": 0.774, "along_x_y_and_z_at_300_k_w_per_m_k": [0.742, 0.805, 0.775], "by_temperature_w_per_m_k": {"100 K": 0.454, "150 K": 0.59, "200 K": 0.676, "250 K": 0.734, "300 K": 0.774, "400 K": 0.823, "500 K": 0.85, "600 K": 0.866}}, "dielectric_response": {"method": "Perturbation theory in r²SCAN+rVV10 by our DFT code, on a shifted 2×2×2 mesh, with the ions' part from the harmonic modes at Γ. One soft mode can dominate that part in a cell.", "known_error": "These weren't themselves checked against measurements. In 356 oxide cells both constants were a median 2% above those of a method in VASP, whose static constant erred by about 25% against measured oxides. That one was 1.6 to 1.8 times too high for five of nine films with much La or Zr, and only 0.4 to 0.6 of the four highest measured constants, those of Nb₂O₅, SrTa₂O₆, LaLuO₃ and a bismuth borate.", "electronic_dielectric_constant": 3.61, "static_dielectric_constant": 13.6, "mean_born_charges_e": {"Ga": 2.91, "Ge": 3.38, "Mg": 2.13, "O": -1.92, "Zn": 2.11}}, "run_times": ["r²SCAN+rVV10 relaxation, perturbation theory with a field and Allen–Feldman sums in our DFT code (100 atoms): 531 s on 16 vCPUs (AMD EPYC)."]}